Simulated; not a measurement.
{"material": "amorphous SiO₂/largely crystalline HfO₂ with an oxide layer of 50% Al and 50% Ho, at 10.9×10¹⁴ cations/cm²", "family": "thinner and thicker dipole layers between amorphous silica and largely crystalline hafnia", "design": {"dopant": "Al", "codopant": "Ho", "share": 50, "cations": 12}, "added_cations_1e14_per_cm2": {"Al": 5.44, "Ho": 5.44}, "method": "Learned potentials made this structure. NEP89 quenched the two films, and PET-MAD relaxed them, and then, with every mass set to 25 u, melted the middle of the stack at 5000 K, held it at 3200 K for 4.5 ps, cooled it to 1400 K in 9 ps and then to 100 K, and relaxed it. r²SCAN in our DFT code at 500 eV (PAW, Γ point, dipole correction) then relaxed it for up to 12 steps, towards 0.12 eV/Å. Atoms tagged 0 stayed where the potentials put them, and those tagged 2 moved as one body. The undoped stacks' and crystalline oxides' values were calculated beforehand in our DFT code, with the same PAW files. A threshold shift is the vacuum step of a blank, which is the same stack with a layer of HfO₂, less this stack's. The learned potential is poor for open 4f shells, so it melted Y in place of Ho, and only the DFT relaxation tells the two apart. There Ho is trivalent, with its 4f electrons held in the core, so their levels are left out of the gap. The blank's layer has as many cations as this one. What HSE06 adds to the blank is taken from a blank with eight. No cell was tested for whether bonds still join the silica to the hafnia.", "check_against_measurements": "At this dose the method failed its check. With La, Al and Y, mean shifts from the blank were 0.37 V off, where predicting no shift gives 0.29, though the three came out in the measured order. From the stack with no layer, which wasn't the check's zero, they were 0.20 V off. The measured values were interpolated or scaled from other doses, and the other elements and quantities are unchecked at this one. Measured with Al alone, in other stacks: +40 mV for each 10¹⁴/cm² (Suarez-Segovia et al., IEEE Electron Device Letters), and +0.12 V for 0.56 nm of its oxide (Zheng et al., IEEE Transactions on Electron Devices, 2022). No measured shift was compared for Ho.", "limits": "There is no silicon channel, gate metal or fixed charge, and the layer was put at the interface by hand. The potentials have no explicit long-range electrostatics. PET-MAD's energies favour large dipoles more than r²SCAN's do, so it probably exaggerates differences between layers. The slab's free faces can set its gap. The melt's height is fixed by an assumed volume for each oxide, which the added thickness mostly repeats.", "note": "This is one small glass. Its step scatters from glass to glass by 0.6 to 1.2 V, depending on the layer, so only the mean of many is a prediction. A state's shares are as our DFT code divides it among the atoms, and another division would give other shares.", "caution": "Some of these results are doubtful; see the notes after them.", "zero_of_the_shifts": "The blank only adds HfO₂ to HfO₂, which should shift nothing, yet its vacuum step lies 0.41 ± 0.05 V from that of the stack with no layer, for an unknown cause. So the zero of these shifts is unsure by about that much, and those from the blank were mostly more negative than the measured ones. This layer's mean shift is negative from the blank and positive from the stack with no layer, so the calculation doesn't show which way it moves a threshold.", "threshold_shift_of_all_cells_V": {"mean": -0.282, "standard_error": 0.087, "cells": 128, "mean_from_the_stack_with_no_layer": 0.128}, "r2SCAN": {"vacuum_step_hafnia_less_silica_eV": -0.961, "slab_gap_eV": 4.109, "highest_filled_state_shares": {"O": 0.93, "Si": 0.0, "Hf": 0.05, "Ho": 0.0, "Al": 0.02}, "lowest_empty_state_shares": {"O": 0.4, "Si": 0.0, "Hf": 0.58, "Ho": 0.01, "Al": 0.0}, "threshold_shift_V": -1.831, "largest_force_left_eV_per_angstrom": 0.067, "dopants": {"Al": {"effective_coordination_number": 4.32, "oxygen_bond_angstrom": 1.808, "share_of_its_oxygens_on_Si": 0.43, "share_of_its_oxygens_on_Hf": 0.52}, "Ho": {"effective_coordination_number": 4.84, "oxygen_bond_angstrom": 2.222, "share_of_its_oxygens_on_Si": 0.77, "share_of_its_oxygens_on_Hf": 0.27}}, "Si_O_Si_bridges": 35, "oxygens_on_one_Si": 26, "O_O_bonds": 0}, "structure_from_the_learned_potentials": {"cell_angstrom": [10.5, 10.5, 30.0], "elements": "O O O O O O Si O O O O Si O Si O O O O O O Si Si O O O Si O O Si Si O O Si O O O Si Si O O O Si O Si O Si O O O O O Si Si Si O O Si Si O Si O Si O Si O O O Si O O O Si O Hf Hf O O Hf O Hf Hf O O Hf O O Hf O O O O O Hf Hf Hf O O O O O O Hf O Hf O O O Hf O Hf O Hf Hf Hf O O Hf O O O O O O Hf O O O O O O O O Hf O O O Hf Hf O O Hf Hf O O Ho Al Al O O O O Ho Al Ho O O O Al Ho O O Al O O Al O O Ho O O Ho O O O", "tags": "011100101001001010101011100101000010110010110100011001110010010011011101122211221122222221111111222122221222111221111121211112221121122121222111111111111111111111111111111111", "positions_angstrom": [[5.513, 0.102, 5.677], [9.493, 0.503, 9.746], [8.662, 6.663, 12.199], [6.549, 7.037, 10.347], [1.048, 9.253, 6.44], [4.401, 6.578, 8.565], [4.335, 3.472, 9.825], [0.268, 1.223, 5.635], [1.387, 3.049, 14.319], [9.171, 1.807, 7.622], [7.974, 6.078, 5.507], [1.998, 2.277, 15.66], [6.774, 4.021, 6.486], [9.333, 6.546, 8.249], [0.908, 1.042, 15.765], [2.059, 8.61, 8.754], [8.497, 0.771, 12.097], [5.366, 3.629, 8.567], [9.21, 6.712, 9.853], [2.837, 3.448, 9.127], [5.246, 7.585, 9.502], [8.251, 4.642, 6.286], [4.542, 4.678, 10.95], [6.49, 3.564, 12.215], [3.47, 4.863, 18.702], [6.03, 10.327, 8.691], [4.247, 4.987, 6.523], [4.374, 2.068, 10.663], [10.263, 1.562, 8.774], [2.628, 8.736, 10.304], [8.074, 7.434, 7.694], [4.642, 2.486, 6.268], [9.298, 1.867, 6.002], [9.106, 3.44, 5.564], [8.348, 8.926, 10.882], [2.879, 0.58, 6.176], [8.268, 0.034, 10.692], [8.681, 3.401, 15.298], [4.71, 0.629, 8.15], [7.489, 8.835, 5.58], [0.921, 5.338, 9.565], [4.408, 0.924, 6.56], [1.565, 8.001, 11.262], [9.053, 8.967, 15.42], [7.22, 0.104, 7.637], [3.057, 6.018, 17.516], [5.75, 8.758, 8.454], [9.016, 5.047, 7.675], [2.831, 7.26, 6.62], [4.011, 5.9, 16.198], [2.974, 10.272, 10.748], [1.318, 0.357, 6.556], [1.547, 7.996, 7.346], [1.476, 3.896, 9.945], [0.631, 1.521, 18.467], [2.073, 3.223, 16.937], [7.268, 7.373, 6.261], [4.265, 6.544, 6.943], [6.716, 0.258, 10.112], [5.257, 3.793, 6.955], [1.049, 0.831, 8.093], [5.278, 4.575, 12.449], [5.643, 7.14, 6.301], [7.098, 10.354, 6.025], [1.657, 4.16, 11.622], [4.126, 8.088, 10.533], [0.276, 7.023, 7.629], [3.637, 0.966, 11.63], [5.762, 5.81, 13.464], [0.314, 2.779, 9.682], [8.124, 0.929, 5.363], [8.055, 7.359, 10.868], [0.2, 4.364, 19.138], [0.193, 1.858, 24.206], [0.194, 7.113, 24.204], [5.446, 3.011, 24.627], [1.928, 9.946, 20.887], [5.331, 3.455, 19.229], [8.947, 8.262, 24.629], [8.944, 9.698, 23.1], [0.156, 0.824, 20.449], [8.772, 9.938, 20.957], [1.939, 8.26, 24.63], [7.193, 7.114, 24.209], [7.193, 0.609, 22.619], [3.693, 0.608, 22.617], [1.944, 4.447, 23.107], [5.444, 8.262, 24.637], [8.944, 5.82, 24.578], [9.133, 7.228, 21.032], [7.112, 2.498, 18.906], [3.401, 7.29, 18.53], [5.532, 8.837, 19.15], [1.908, 8.751, 19.123], [5.33, 4.392, 15.55], [8.911, 5.674, 17.692], [7.197, 3.335, 22.813], [3.694, 5.86, 22.622], [0.197, 5.851, 22.625], [7.693, 7.763, 19.113], [0.195, 3.326, 22.815], [3.693, 7.111, 24.209], [5.441, 0.571, 24.574], [1.943, 9.696, 23.099], [4.084, 3.927, 13.462], [0.194, 8.575, 22.806], [1.946, 5.818, 24.579], [5.445, 4.451, 23.103], [6.804, 10.418, 18.734], [3.692, 0.83, 20.512], [5.55, 9.964, 20.983], [5.443, 9.699, 23.105], [8.947, 4.449, 23.106], [7.296, 6.31, 20.629], [5.267, 4.702, 20.921], [8.761, 4.755, 20.809], [1.864, 3.138, 18.937], [7.551, 8.417, 14.948], [1.942, 3.008, 24.635], [5.938, 7.829, 17.437], [3.694, 3.334, 22.818], [8.74, 2.972, 16.888], [2.024, 4.694, 20.946], [3.62, 6.071, 20.509], [5.41, 3.376, 17.135], [8.943, 0.568, 24.573], [3.695, 8.582, 22.82], [0.193, 0.601, 22.621], [5.396, 7.253, 20.458], [1.867, 1.957, 20.664], [7.193, 5.861, 22.625], [1.932, 7.206, 20.655], [7.213, 0.949, 20.477], [8.944, 3.01, 24.632], [5.442, 5.82, 24.577], [3.766, 9.834, 19.086], [7.194, 1.865, 24.202], [0.278, 5.945, 20.528], [7.193, 8.582, 22.818], [1.942, 0.566, 24.571], [3.693, 1.861, 24.203], [8.715, 3.874, 18.862], [3.468, 1.749, 15.226], [1.52, 6.039, 17.107], [7.288, 1.171, 16.96], [10.382, 6.61, 17.286], [4.482, 0.453, 14.646], [10.384, 9.767, 19.143], [6.141, 0.869, 15.161], [2.328, 1.622, 12.361], [9.429, 4.723, 14.822], [5.324, 7.761, 15.377], [7.246, 6.514, 17.676], [0.086, 0.929, 13.629], [9.055, 2.031, 20.285], [3.729, 2.235, 19.004], [0.061, 7.347, 18.928], [2.467, 3.284, 12.979], [0.438, 6.264, 11.377], [8.954, 2.047, 14.429], [1.526, 9.328, 17.314], [0.361, 0.13, 17.277], [6.869, 5.17, 18.915], [9.66, 7.536, 15.964], [9.214, 8.532, 19.79], [4.737, 0.682, 12.818], [4.123, 9.327, 14.976], [8.047, 6.242, 14.298], [5.465, 1.996, 20.74], [7.064, 3.532, 14.873], [6.931, 1.772, 13.258], [9.112, 10.159, 16.613], [6.693, 5.838, 16.053], [9.902, 9.523, 14.17]]}, "structure_after_r2SCAN": {"cell_angstrom": [10.5, 10.5, 30.0], "elements": "O O O O O O Si O O O O Si O Si O O O O O O Si Si O O O Si O O Si Si O O Si O O O Si Si O O O Si O Si O Si O O O O O Si Si Si O O Si Si O Si O Si O Si O O O Si O O O Si O Hf Hf O O Hf O Hf Hf O O Hf O O Hf O O O O O Hf Hf Hf O O O O O O Hf O Hf O O O Hf O Hf O Hf Hf Hf O O Hf O O O O O O Hf O O O O O O O O Hf O O O Hf Hf O O Hf Hf O O Ho Al Al O O O O Ho Al Ho O O O Al Ho O O Al O O Al O O Ho O O Ho O O O", "tags": "011100101001001010101011100101000010110010110100011001110010010011011101122211221122222221111111222122221222111221111121211112221121122121222111111111111111111111111111111111", "positions_angstrom": [[5.513, 0.102, 5.677], [9.479, 0.534, 9.774], [8.581, 6.636, 12.182], [6.531, 7.032, 10.332], [1.048, 9.253, 6.44], [4.401, 6.578, 8.565], [4.317, 3.453, 9.788], [0.268, 1.223, 5.635], [0.985, 2.898, 14.081], [9.171, 1.807, 7.622], [7.974, 6.078, 5.507], [1.513, 2.123, 15.455], [6.774, 4.021, 6.486], [9.333, 6.546, 8.249], [0.409, 0.907, 15.55], [2.059, 8.61, 8.754], [8.303, 0.808, 12.047], [5.366, 3.629, 8.567], [9.203, 6.718, 9.851], [2.837, 3.448, 9.127], [5.23, 7.595, 9.502], [8.251, 4.642, 6.286], [4.405, 4.694, 10.864], [6.308, 3.573, 12.171], [2.823, 4.74, 18.414], [6.03, 10.327, 8.691], [4.247, 4.987, 6.523], [4.381, 2.04, 10.589], [10.263, 1.562, 8.774], [2.605, 8.698, 10.294], [8.074, 7.434, 7.694], [4.642, 2.486, 6.268], [9.298, 1.867, 6.002], [9.106, 3.44, 5.564], [8.334, 8.933, 10.84], [2.879, 0.58, 6.176], [8.217, 0.036, 10.655], [8.199, 3.26, 15.204], [4.71, 0.629, 8.15], [7.489, 8.835, 5.58], [0.91, 5.384, 9.512], [4.408, 0.924, 6.56], [1.555, 7.951, 11.252], [8.507, 8.848, 15.149], [7.22, 0.104, 7.637], [2.446, 5.884, 17.213], [5.75, 8.758, 8.454], [9.016, 5.047, 7.675], [2.831, 7.26, 6.62], [3.445, 5.779, 15.922], [2.904, 10.262, 10.592], [1.318, 0.357, 6.556], [1.547, 7.996, 7.346], [1.453, 3.937, 9.89], [-0.008, 1.361, 18.204], [1.488, 3.091, 16.709], [7.268, 7.373, 6.261], [4.265, 6.544, 6.943], [6.672, 0.268, 10.106], [5.257, 3.793, 6.955], [1.049, 0.831, 8.093], [5.065, 4.552, 12.359], [5.643, 7.14, 6.301], [7.098, 10.354, 6.025], [1.552, 4.216, 11.563], [4.118, 8.091, 10.545], [0.276, 7.023, 7.629], [3.488, 0.976, 11.467], [5.428, 5.847, 13.293], [0.294, 2.82, 9.621], [8.124, 0.929, 5.363], [8.033, 7.363, 10.851], [-0.491, 4.224, 18.858], [-0.535, 1.683, 23.898], [-0.534, 6.938, 23.896], [4.718, 2.836, 24.319], [1.216, 9.779, 20.58], [4.638, 3.298, 18.964], [8.219, 8.087, 24.321], [8.216, 9.522, 22.792], [-0.541, 0.66, 20.161], [8.067, 9.77, 20.649], [1.21, 8.085, 24.322], [6.465, 6.939, 23.901], [6.465, 0.433, 22.311], [2.965, 0.433, 22.309], [1.216, 4.272, 22.799], [4.716, 8.087, 24.328], [8.216, 5.645, 24.27], [8.453, 7.08, 20.723], [6.425, 2.352, 18.652], [2.76, 7.165, 18.232], [4.802, 8.681, 18.821], [1.228, 8.589, 18.819], [4.834, 4.292, 15.358], [8.257, 5.548, 17.469], [6.469, 3.16, 22.505], [2.965, 5.684, 22.314], [-0.532, 5.676, 22.316], [7.001, 7.642, 18.828], [-0.533, 3.15, 22.507], [2.965, 6.935, 23.9], [4.712, 0.395, 24.266], [1.214, 9.52, 22.791], [3.85, 3.844, 13.351], [-0.535, 8.4, 22.498], [1.218, 5.643, 24.271], [4.717, 4.276, 22.795], [6.099, 10.263, 18.444], [2.986, 0.673, 20.22], [4.826, 9.795, 20.669], [4.715, 9.524, 22.797], [8.219, 4.274, 22.798], [6.603, 6.189, 20.353], [4.554, 4.548, 20.634], [8.053, 4.608, 20.549], [1.177, 3.006, 18.704], [7.023, 8.309, 14.64], [1.213, 2.832, 24.327], [5.29, 7.7, 17.114], [2.966, 3.158, 22.51], [8.221, 2.774, 16.767], [1.332, 4.526, 20.625], [2.943, 5.924, 20.217], [4.745, 3.257, 16.902], [8.214, 0.393, 24.265], [2.966, 8.407, 22.512], [-0.535, 0.426, 22.313], [4.703, 7.108, 20.151], [1.16, 1.804, 20.41], [6.464, 5.686, 22.317], [1.25, 7.046, 20.357], [6.498, 0.784, 20.192], [8.216, 2.835, 24.324], [4.714, 5.645, 24.269], [3.057, 9.711, 18.768], [6.466, 1.689, 23.894], [-0.404, 5.8, 20.231], [6.465, 8.407, 22.51], [1.214, 0.39, 24.263], [2.964, 1.685, 23.895], [8.018, 3.738, 18.64], [2.984, 1.597, 15.017], [0.907, 5.895, 16.799], [6.782, 0.999, 16.778], [9.752, 6.416, 17.003], [4.072, 0.339, 14.464], [9.698, 9.614, 18.839], [5.71, 0.745, 14.996], [2.154, 1.65, 12.077], [8.964, 4.594, 14.811], [4.837, 7.619, 15.022], [6.606, 6.398, 17.434], [-0.375, 0.838, 13.468], [8.36, 1.866, 20.002], [3.028, 2.099, 18.752], [-0.597, 7.194, 18.627], [2.207, 3.198, 12.878], [0.388, 6.246, 11.359], [8.52, 1.936, 14.32], [0.852, 9.141, 17.008], [-0.247, -0.008, 17.014], [6.178, 5.044, 18.648], [9.072, 7.38, 15.671], [8.533, 8.382, 19.485], [4.498, 0.641, 12.699], [3.653, 9.21, 14.659], [7.657, 6.126, 14.146], [4.761, 1.831, 20.467], [6.591, 3.372, 14.781], [6.572, 1.688, 13.131], [8.525, 10.019, 16.354], [6.174, 5.741, 15.812], [9.407, 9.439, 13.963]]}, "notes_on_the_results": {"known_limit": "Where our DFT code holds a lanthanide's 4f shell in the core, it uses pslibrary's PAW files with an added f projector. That projector was set by agreement with VASP, so a repeat in VASP isn't wholly independent. "}, "run_times": ["melt and quench of 2 cells with the learned potential PET-MAD, 64 runs (174 atoms): 2,247 to 5,195 s each on 4 vCPUs (AMD EPYC, Intel Xeon).", "r²SCAN relaxation in our DFT code, 128 runs (174 atoms): 154 to 872 s each on 16 vCPUs (AMD EPYC, Intel Xeon).", "HSE06 single point in our DFT code, 4 runs (174 atoms): 819 to 1,365 s each on 16 vCPUs (AMD EPYC, Intel Xeon)."]}